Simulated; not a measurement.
{"formula": "Ba2YSe3", "space_group": "P-3m1", "property": "plasma frequency and Fermi velocity", "method": {"name": "r²SCAN+rVV10", "program": "The DFT code and BoltzTraP2 26.3.1", "known_error": "In our tests on 28 metals, its plasma frequencies missed the measured ones by 13% in the median and were mostly too high, most of all in the magnets Fe and FeSn, at 1.7 and 2.6 times the measured."}, "notes": ["BoltzTraP2 interpolated the bands from 303 irreducible k-points. The sums over the Fermi surface are at 300 K, without spin–orbit coupling. The plasma frequency is Drude's, unscreened. All electrons are taken to have one mean free path λ, which isn't calculated. Correlations that make electrons heavier are left out."], "structure": {"cell": {"a": 4.374, "c": 11.176}, "sites": [["Ba", "2d", "1/3", "2/3", 0.3226], ["Y", "1a", 0, 0, 0], ["Se", "1b", 0, 0, 0.5], ["Se", "2d", "1/3", "2/3", 0.8634]], "relaxed_in": "r²SCAN+rVV10", "starting_structure": "a calculated one from the Open Quantum Materials Database"}, "values": {"plasma_frequency_eV": 2.97, "rms_fermi_velocity_1e5_m_per_s": 6.19, "resistivity_times_mean_free_path_1e-16_ohm_m2": 35.2, "lowest_plasma_frequency_eV": 1.62, "highest_plasma_frequency_eV": 3.45, "resistivity_times_mean_free_path_along_best_axis_1e-16_ohm_m2": 26.3, "resistivity_times_mean_free_path_along_worst_axis_1e-16_ohm_m2": 111}, "ground_state": {"method": "r²SCAN+rVV10", "program": "dft", "energy_above_hull_meV_per_atom": 29, "magnetic_order": "none"}, "notes_on_the_results": {"notes": ["The plasma frequency is 3.45 eV in the ab plane and 1.62 along c, with a root mean square of 2.97. On their own k-mesh, these sums have 0.27 states per eV and atom at the Fermi level.", "The resistivity times λ is 26.3 × 10⁻¹⁶ Ω m² in the ab plane and 111 along c, with a harmonic mean of 35.2."]}, "run_times": {"this_property": ["r²SCAN+rVV10 single point with band energies (6 atoms, 243 k-points, bands at 60 k-points): 13 s on 4 vCPUs (AMD EPYC).", "r²SCAN+rVV10 single point with band energies, 4 runs (6 atoms, 243 k-points): from 8 s (bands at 303 k-points) to 13 s (bands at 320 k-points) on 16 vCPUs (AMD EPYC), summing to 42 s.", "BoltzTraP2, band interpolation and Boltzmann transport, 3 runs (6 atoms, 2 bands): from 4 s (119 irreducible k-points) to 5 s (60 irreducible k-points) on 4 vCPUs (AMD EPYC), summing to 13 s.", "Together these used 13 vCPU-minutes."]}}